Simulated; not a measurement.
{"formula": "BaTe2", "space_group": "I4/mcm", "property": "point defect", "of": {"defect": "Se on Te's site"}, "method": {"name": "HSE06 supercell at one k-point, with the atoms held where r²SCAN+rVV10 left them after a search in PBEsol, and corrected for its size", "program": "VASP 6.6.1, with our DFT code for the band gap and the permittivities, and pydefect 0.10.1 for the correction", "known_error": "This sort of defect wasn't checked systematically, but donors' levels deeper than 0.1 eV were 0.3 eV from measured ones on average, and anion vacancies' 0.5 eV."}, "notes": ["Charges from +2 to −2 were calculated, in a supercell of 48 atoms whose images lie 13.5 Å apart. There, at one mean-value k-point, away from Γ, VASP relaxed 15 defect structures with PBEsol, and then, with r²SCAN+rVV10, the best at each charge that the defect held. A relaxation stops, often at its first step in the second functional, once it is predicted to gain under 4 meV more in the first or 8 meV in the second, and that gain is counted. One that runs out of steps may have up to 50 meV left. The size correction (after Kumagai and Oba) uses a static permittivity of 9.6 to 11.8 by axis.", "An electron that might trap itself beside it wasn't sought. Only the nearest neighbours are listed, so longer bonds may be left out.", "The remaining notes are on the crystal's structure and ground state.", "Without spin–orbit coupling, a narrow gap in r²SCAN+rVV10 of a compound of Sb, Te, Hg or Tl can be too wide as well as too narrow."], "caution": "The crystal's structure or ground state is in some doubt; see the notes after the results.", "structure": {"cell": {"a": 7.204, "c": 8.925}, "sites": [["Ba", "4a", 0, 0, 0.25], ["Te", "8h", 0.1368, 0.6368, 0]], "relaxed_in": "r²SCAN+rVV10", "starting_structure": "a calculated one from the Materials Project"}, "values": {"host_band_gap_eV": 1.12, "stable_charges": [0], "transition_levels": []}, "ground_state": {"method": "r²SCAN+rVV10", "program": "our DFT code", "energy_above_hull_meV_per_atom": 0, "magnetic_order": "none"}, "notes_on_the_results": {"notes": ["VASP then ran HSE06 on three of the defect's structures and on the perfect cell, with the atoms held. Those are the states that were stable in r²SCAN or might become so, and the hybrid hasn't tested any other charge. The valence-band top is the perfect cell's highest level, moved by r²SCAN's step from its k-point to the true top, and the gap of 1.1 eV is HSE06's by our DFT code. These values leave out spin–orbit coupling, which narrows the ground state's gap by 0.05 eV.", "The defect is neutral at every Fermi level, with no level found in the gap. No positive state was found to be stable in the gap. No negative state was found to be stable in the gap (though the crossing (0/−1) lies only 0.01 eV inside the conduction band).", "Counting from the valence-band top, the study from r²SCAN+rVV10's energies, in the same gap, has (0/−1) at 1.00 eV.", "At a charge of 0, it has 1 Te at 2.61 Å, where Te had 1 Te at 2.79 Å.", "The remaining notes are on the crystal's structure and ground state.", "Learned potentials relaxed some other structures of this formula and put them higher, and DFT didn't calculate them, so one may still be lower."]}, "run_times": {"this_property": ["Our DFT code, r²SCAN single point, 2 runs (6 atoms): 7 s (75 k-points) and 7 s (192 k-points) on 4 vCPUs (AMD EPYC).", "Our DFT code, r²SCAN single point with band energies, 3 runs (6 atoms, 5×5×5 k-mesh): from 7 s (bands at 11 k-points) to 12 s (bands at 59 k-points) on 4 vCPUs (AMD EPYC), summing to 27 s.", "Our DFT code, HSE06 single point with band energies (6 atoms, 75 k-points, bands at 5 k-points): 80 s on 16 vCPUs (AMD EPYC).", "Our DFT code, r²SCAN DFPT Γ-point phonons, permittivity and Born charges with their ground state (6 atoms, 75 k-points, 7×7×7 k-mesh for the density and further k-points of its own for the field's response): 44 s on 16 vCPUs (AMD EPYC).", "pydefect, finite-size charge corrections, 16 runs: 2 s each on 4 vCPUs, summing to 32 s.", "Its runs, timed or not, include those on the perfect crystal, and the semilocal search for the defect's structures."]}}